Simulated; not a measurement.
{"formula": "BaSnGeO5", "space_group": "C2/c", "property": "lattice thermal conductivity", "of": {"temperature_K": 300}, "method": {"name": "harmonic phonons by finite displacements in r²SCAN", "program": "Our DFT code for the forces and phonopy 4.13 for the interpolation, with our own scripts for the force constants and sums", "known_error": "In our tests of r²SCAN, 11 of 136 crystals with a measured structure had an imaginary mode, and in 7 crystals whose lowest mode was at 20i to 73i cm⁻¹, VASP's lay within 9 cm⁻¹ of it."}, "notes": ["Wavevectors q are in the reciprocal axes of the conventional cell.", "The values leave out spin–orbit coupling.", "The remaining notes are on the crystal's structure and ground state.", "The gap in r²SCAN is typically 20 to 30% too narrow, by our tests."], "structure": {"cell": {"a": 7.101, "b": 9.57, "c": 7.412, "beta": 113.46}, "sites": [["Ba", "4e", 0, 0.3382, 0.25], ["Sn", "4a", 0, 0, 0], ["Ge", "4e", 0, 0.6918, 0.25], ["O", "4e", 0, 0.0688, 0.25], ["O", "8f", 0.096, 0.2026, 0.6099], ["O", "8f", 0.1896, 0.4205, 0.9142]], "relaxed_in": "r²SCAN", "starting_structure": "a calculated one from the Alexandria database"}, "values": {"conductivity_W_per_m_K": null}, "ground_state": {"method": "r²SCAN", "program": "our DFT code", "energy_above_hull_meV_per_atom": 19, "magnetic_order": "none"}, "notes_on_the_results": {"notes": ["No conductivity was calculated, since the Boltzmann equation needs every phonon to be real.", "There are imaginary modes at 1 of the 7 wavevectors that were calculated. The lowest calculated mode is 22i cm⁻¹ at q = (0, 2/5, 0). It has 47% of its kinetic energy on Ba, 22% on O, 18% on Sn and 14% on Ge, and moves the atoms mostly along c. O moves furthest. So the crystal would probably distort at 0 K, unless zero-point motion prevents it. Heat can make such a structure stable, which harmonic phonons can't show."]}, "run_times": {"this_property": ["Our DFT code, r²SCAN single point, 2 runs (16 atoms): 18 s (96 k-points) and 21 s (100 k-points) on 4 vCPUs (AMD EPYC).", "Our DFT code, r²SCAN single point, 136 runs: from 7 s (16 atoms, 96 k-points) to 52 s (80 atoms, 20 k-points) on 16 vCPUs, summing to 47 min.", "Our DFT code, r²SCAN DFPT permittivity and Born charges with their ground state (16 atoms, 45 k-points, further k-points of its own for the field's response): 21 s on 16 vCPUs (AMD EPYC).", "phonopy, phonon spectrum and thermal properties from given force constants (16 atoms): 5 s on 4 vCPUs (AMD EPYC).", "phonopy, phonon density of states from given force constants (16 atoms): 3 s on 4 vCPUs (AMD EPYC).", "Together these used 13 vCPU-hours."]}}